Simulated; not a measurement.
{"series": "Binding of F⁻, to give Hf(IV) with n × fluoride, at a net charge of +4 − n", "what_changes": "the number of ligands, n", "about": "These values are gathered from the members' own records, and the series may have further members that aren't given here. A pair of members is compared in the methods that have both. The methods disagree on it if two put it in opposite orders, each by more than any stated margin, and it's otherwise too close to tell if one is within that margin. Signs are counted likewise. A percentage is null where the mean size is within the margin. Agreement between methods doesn't show that they're right.", "quantities": [{"quantity": "log₁₀ K of binding, with 12 outer waters", "methods_and_checks": ["Single points in def2-TZVPD and SMD water, with any CCSD(T) in a local approximation (DLPNO) and near its basis limit, on B3LYP-D4's structures and vibrations of the lowest forms that a learned potential proposed, at 25 °C. Any CCSD(T) has ωB97M-V's outer waters. All methods share their arrangements, which scatter by about 6 kJ/mol a solute, so small differences between members may be chance. Against 553 binding constants that were measured, or follow from measured constants, ωB97M-V's values with 12 outer waters were 2.5 powers of ten off on average (50% of their mean size), with a mean error of +1.8. The other methods' average misses were: PBE0-D3(BJ) 3.3, r²SCAN-D4 2.9, CCSD(T) 2.5 (on 131). Between like-charged cases that differ only in the ion or the ligand, the 2741 changes were off by 67% of their measured mean size, and 92% of the 1754 of a power of ten or more had the right sign. Within one oxidation state, the 2708 changes were off by 67% of their measured mean size, and 92% of the 1736 of a power of ten or more had the right sign. The check of ωB97M-V, whose marks were 2 powers of ten, 50% and 85%, was missed."], "members": [{"member": "n = 1", "note": "[Hf(H₂O)₈]⁴⁺ + F⁻ ⇌ [HfF(H₂O)₇]³⁺ + H₂O.", "ωB97M-V": 9.1, "PBE0-D3(BJ)": 9.6, "r²SCAN-D4": 9.3, "CCSD(T)": 11.9}, {"member": "n = 2", "note": "[HfF(H₂O)₇]³⁺ + F⁻ ⇌ [HfF₂(H₂O)₆]²⁺ + H₂O.", "ωB97M-V": 5.4, "PBE0-D3(BJ)": 4.2, "r²SCAN-D4": 4.7, "CCSD(T)": 7.9}, {"member": "n = 3", "note": "[HfF₂(H₂O)₆]²⁺ + F⁻ ⇌ [HfF₃(H₂O)₅]⁺ + H₂O. Its record lists a doubt.", "ωB97M-V": 7.8, "PBE0-D3(BJ)": 8.4, "r²SCAN-D4": 7.9, "CCSD(T)": 9.9}, {"member": "n = 4", "note": "[HfF₃(H₂O)₅]⁺ + F⁻ ⇌ [HfF₄(H₂O)₄] + H₂O. Its record lists a doubt.", "ωB97M-V": 3.8, "PBE0-D3(BJ)": 3.3, "r²SCAN-D4": 3.5, "CCSD(T)": 5.6}, {"member": "n = 5", "note": "[HfF₄(H₂O)₄] + F⁻ ⇌ [HfF₅(H₂O)₂]⁻ + 2 H₂O.", "ωB97M-V": 5.3, "PBE0-D3(BJ)": 6.5, "r²SCAN-D4": 5.1, "CCSD(T)": 7.6}, {"member": "n = 6", "note": "[HfF₅(H₂O)₂]⁻ + F⁻ ⇌ [HfF₆]²⁻ + 2 H₂O.", "ωB97M-V": 2.1, "PBE0-D3(BJ)": 4.1, "r²SCAN-D4": 1.9, "CCSD(T)": 3.9}, {"member": "n = 7", "note": "[HfF₆]²⁻ + F⁻ ⇌ [HfF₇]³⁻.", "ωB97M-V": -2.8, "PBE0-D3(BJ)": -5.4, "r²SCAN-D4": -3.5}], "agreement": {"margin": 0.5, "all methods": {"on_each_member's_sign": {"agree": 7, "disagree": 0}, "on_each_pair's_order": {"agree": 18, "disagree": 1, "too_close_to_tell": 2}}, "PBE0-D3(BJ) against ωB97M-V": {"on_each_member's_sign": {"agree": 7, "disagree": 0}, "on_each_pair's_order": {"agree": 18, "disagree": 1, "too_close_to_tell": 2}, "mean_difference": 0.0, "mean_absolute_difference_as_percent_of_the_mean_size": 23.7, "mean_absolute_difference_in_changes_between_members_as_percent_of_their_mean_size": 40.5}, "r²SCAN-D4 against ωB97M-V": {"on_each_member's_sign": {"agree": 7, "disagree": 0}, "on_each_pair's_order": {"agree": 20, "disagree": 0, "too_close_to_tell": 1}, "mean_difference": -0.257, "mean_absolute_difference_as_percent_of_the_mean_size": 6.6, "mean_absolute_difference_in_changes_between_members_as_percent_of_their_mean_size": 9.0}, "CCSD(T) against ωB97M-V": {"on_each_member's_sign": {"agree": 6, "disagree": 0}, "on_each_pair's_order": {"agree": 14, "disagree": 0, "too_close_to_tell": 1}, "mean_difference": 2.22, "mean_absolute_difference_as_percent_of_the_mean_size": 39.7, "mean_absolute_difference_in_changes_between_members_as_percent_of_their_mean_size": 15.5}}}, {"quantity": "log₁₀ K of binding, with no outer waters", "methods_and_checks": ["Single points in def2-TZVPD and SMD water, with any CCSD(T) in a local approximation (DLPNO) and near its basis limit, on B3LYP-D4's structures and vibrations of the lowest forms that a learned potential proposed, at 25 °C. Each species' form was chosen by ωB97M-V, allowing for outer waters, and so needn't be its lowest without them, or in another method. Against 553 binding constants that were measured, or follow from measured constants, ωB97M-V's values with no outer waters were 9.3 powers of ten off on average (185% of their mean size), with a mean error of +9.3. The other methods' average misses were: PBE0-D3(BJ) 10.0, r²SCAN-D4 10.1, LC-ωPBE-D3(BJ) 10.4, CCSD(T) 9.1 (on 188). Between like-charged cases that differ only in the ion or the ligand, the 2741 changes were off by 121% of their measured mean size, and 93% of the 1754 of a power of ten or more had the right sign. Within one oxidation state, the 2708 changes were off by 120% of their measured mean size, and 93% of the 1736 of a power of ten or more had the right sign. The check of ωB97M-V, whose marks were 2 powers of ten, 50% and 85%, was missed."], "members": [{"member": "n = 1", "note": "[Hf(H₂O)₈]⁴⁺ + F⁻ ⇌ [HfF(H₂O)₇]³⁺ + H₂O.", "ωB97M-V": 27.6, "PBE0-D3(BJ)": 27.8, "r²SCAN-D4": 29.3, "LC-ωPBE-D3(BJ)": 26.6, "CCSD(T)": 30.4}, {"member": "n = 2", "note": "[HfF(H₂O)₇]³⁺ + F⁻ ⇌ [HfF₂(H₂O)₆]²⁺ + H₂O.", "ωB97M-V": 27.0, "PBE0-D3(BJ)": 27.2, "r²SCAN-D4": 28.5, "LC-ωPBE-D3(BJ)": 26.2, "CCSD(T)": 29.5}, {"member": "n = 3", "note": "[HfF₂(H₂O)₆]²⁺ + F⁻ ⇌ [HfF₃(H₂O)₅]⁺ + H₂O. Its record lists a doubt.", "ωB97M-V": 23.5, "PBE0-D3(BJ)": 23.5, "r²SCAN-D4": 24.8, "LC-ωPBE-D3(BJ)": 22.5, "CCSD(T)": 25.6}, {"member": "n = 4", "note": "[HfF₃(H₂O)₅]⁺ + F⁻ ⇌ [HfF₄(H₂O)₄] + H₂O. Its record lists a doubt.", "ωB97M-V": 19.4, "PBE0-D3(BJ)": 19.4, "r²SCAN-D4": 20.5, "LC-ωPBE-D3(BJ)": 18.6, "CCSD(T)": 21.2}, {"member": "n = 5", "note": "[HfF₄(H₂O)₄] + F⁻ ⇌ [HfF₅(H₂O)₂]⁻ + 2 H₂O.", "ωB97M-V": 20.0, "PBE0-D3(BJ)": 21.0, "r²SCAN-D4": 20.6, "LC-ωPBE-D3(BJ)": 20.7, "CCSD(T)": 22.3}, {"member": "n = 6", "note": "[HfF₅(H₂O)₂]⁻ + F⁻ ⇌ [HfF₆]²⁻ + 2 H₂O.", "ωB97M-V": 19.9, "PBE0-D3(BJ)": 21.1, "r²SCAN-D4": 20.3, "LC-ωPBE-D3(BJ)": 20.8, "CCSD(T)": 21.7}, {"member": "n = 7", "note": "[HfF₆]²⁻ + F⁻ ⇌ [HfF₇]³⁻.", "ωB97M-V": -2.5, "PBE0-D3(BJ)": -4.2, "r²SCAN-D4": -1.8, "LC-ωPBE-D3(BJ)": -4.7}], "agreement": {"margin": 0.5, "all methods": {"on_each_member's_sign": {"agree": 7, "disagree": 0}, "on_each_pair's_order": {"agree": 17, "disagree": 0, "too_close_to_tell": 4}}, "PBE0-D3(BJ) against ωB97M-V": {"on_each_member's_sign": {"agree": 7, "disagree": 0}, "on_each_pair's_order": {"agree": 19, "disagree": 0, "too_close_to_tell": 2}, "mean_difference": 0.129, "mean_absolute_difference_as_percent_of_the_mean_size": 3.1, "mean_absolute_difference_in_changes_between_members_as_percent_of_their_mean_size": 10.0}, "r²SCAN-D4 against ωB97M-V": {"on_each_member's_sign": {"agree": 7, "disagree": 0}, "on_each_pair's_order": {"agree": 18, "disagree": 0, "too_close_to_tell": 3}, "mean_difference": 1.04, "mean_absolute_difference_as_percent_of_the_mean_size": 5.2, "mean_absolute_difference_in_changes_between_members_as_percent_of_their_mean_size": 5.8}, "LC-ωPBE-D3(BJ) against ωB97M-V": {"on_each_member's_sign": {"agree": 7, "disagree": 0}, "on_each_pair's_order": {"agree": 18, "disagree": 0, "too_close_to_tell": 3}, "mean_difference": -0.6, "mean_absolute_difference_as_percent_of_the_mean_size": 5.3, "mean_absolute_difference_in_changes_between_members_as_percent_of_their_mean_size": 11.8}, "CCSD(T) against ωB97M-V": {"on_each_member's_sign": {"agree": 6, "disagree": 0}, "on_each_pair's_order": {"agree": 13, "disagree": 0, "too_close_to_tell": 2}, "mean_difference": 2.22, "mean_absolute_difference_as_percent_of_the_mean_size": 9.7, "mean_absolute_difference_in_changes_between_members_as_percent_of_their_mean_size": 11.1}}}, {"quantity": "the product's shortest bond from the centre to that ligand, in Å", "methods_and_checks": ["B3LYP-D4 in C-PCM water, with no outer waters. Each species' form was chosen by ωB97M-V, allowing for outer waters, and so needn't be its lowest without them, or in another method."], "members": [{"member": "n = 1", "note": "In [HfF(H₂O)₇]³⁺.", "B3LYP-D4": 1.963}, {"member": "n = 2", "note": "In [HfF₂(H₂O)₆]²⁺.", "B3LYP-D4": 1.975}, {"member": "n = 3", "note": "In [HfF₃(H₂O)₅]⁺.", "B3LYP-D4": 1.987}, {"member": "n = 4", "note": "In [HfF₄(H₂O)₄].", "B3LYP-D4": 2.015}, {"member": "n = 5", "note": "In [HfF₅(H₂O)₂]⁻.", "B3LYP-D4": 2.021}, {"member": "n = 6", "note": "In [HfF₆]²⁻.", "B3LYP-D4": 2.032}, {"member": "n = 7", "note": "In [HfF₇]³⁻.", "B3LYP-D4": 2.085}]}]}